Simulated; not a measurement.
{"formula": "UNb2O6", "space_group": "C2/m", "property": "magnetic ground state among collinear orders", "method": {"name": "r²SCAN+U (U = 1 eV on uranium)", "program": "dft", "known_error": "On oxides and halides of Ce and uranium we have tested it on only two measured magnets, which are too few to give its error."}, "notes": ["The moments are spins alone, and a site's is that within a sphere whose radius is about 0.4 of its atom's shortest bond.", "The values with spin–orbit coupling rest on a further run, with no atom moved and the spins started along c. All the others leave it out. A small change in an actinide's spin doesn't show that the coupling matters little.", "The moments on uranium are the spins alone, without the orbital moment, which opposes the spin and is usually as large or larger. The real moments on uranium, and their order, may be quite different, or they may vanish.", "In our tests on UO₂, CeO₂ and CeF₃, the gap in r²SCAN+U was about 1 to 3 eV too narrow (against the measured gaps in Chen and Kaltsoyannis, J. Phys. Chem. C 126, 11426, 2022; Lukens et al., Chemical Science, 2023; and Itoh et al., Journal of Luminescence, 2009)."], "caution": "Some of these results are doubtful; see the notes after them.", "values": {"magnetic_order": "antiferromagnetic", "kind_of_order_is_decided_in_this_method": true, "net_moment_μB_per_formula_unit": 0.0, "site_moments_μB": {"U": [1.69, -1.69]}, "with_spin_orbit": {"sizes_of_spin_moments_μB": {"U": 1.59}}, "without_it_on_the_same_k_points": {"sizes_of_spin_moments_μB": {"U": 1.69}}, "list_of_orders": [{"order": "the ground state's order (spins opposed in all of the U–U pairs at 5.08 Å and all at 5.17 Å)", "energy_meV_per_magnetic_atom": -2.4}, {"order": "spins opposed in none of the U–U pairs at 5.08 Å and half at 5.17 Å", "energy_meV_per_magnetic_atom": -1.9}, {"order": "spins opposed in all of the U–U pairs at 5.08 Å and none at 5.17 Å", "energy_meV_per_magnetic_atom": -1.7}, {"order": "spins opposed in half of the U–U pairs at 5.08 Å and half at 5.17 Å", "energy_meV_per_magnetic_atom": -1.0}, {"order": "parallel spins", "energy_meV_per_magnetic_atom": 0}]}, "structure": {"cell": {"a": 5.279, "b": 8.89, "c": 5.081, "beta": 91.86}, "sites": [["U", "2a", 0, 0, 0], ["Nb", "4h", 0, 0.3503, 0.5], ["O", "4i", 0.3398, 0, 0.7523], ["O", "8j", 0.1873, 0.1753, 0.2822]], "relaxed_in": "r²SCAN+U (U = 1 eV on uranium)", "starting_structure": "a guess, made by putting other elements into another crystal's structure, and relaxing or resizing it with learned potentials"}, "ground_state": {"method": "r²SCAN+U", "program": "dft", "energy_above_hull_meV_per_atom": 43}, "notes_on_the_results": {"notes": ["By their coarse meshes of k-points, the list's energies can be several meV off.", "The crystal's relaxation began in space group P-31m with 9 atoms in the primitive cell, and didn't keep that symmetry.", "Spins are opposed in all of the U–U pairs at 5.08 Å and in all at 5.17 Å.", "This is the lowest state found from eight collinear starts. The list's distances and energies, per U, are from rougher runs with fewer k-points, on the structure relaxed from parallel spins. With the full k-points, and relaxed only where that promised a gain, this state lies 2.4 meV per U below parallel spins. Relaxing this order promised next to no gain, so its structure is the one to which the parallel start relaxed. The list leaves out further states, from −1.0 up.", "The electrons with a U may settle in several states, and this is the lowest that a search found in this cell. The orbitals with a U have less symmetry than the starting structure, and the atoms were free to follow. An order of f orbitals can distort a crystal far more here than it really does."]}}